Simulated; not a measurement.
{"material": "amorphous Si₃₅H₂₉C₂₄N₁₂ at 2.510 g/cm³", "family": "covalent amorphous films", "design": {"base": "Si", "second": "H", "second_percent": 29, "third": "C", "third_percent": 24, "fourth": "N", "fourth_percent": 12, "packing": 103}, "nominal_atomic_percent": {"C": 24.0, "H": 29.0, "N": 12.0, "Si": 35.0}, "method": "One cell of this glass, which learned potentials quenched from the melt and DFT then relaxed. One cell's values scatter about the glass's. Springs hindered gas molecules from forming while it was hot, and where there is Si they also hinder any O from bonding to C or H. The density is an input. So fast a quench leaves far more dangling bonds than a real film has, and the composition may really crystallise or unmix. VASP then calculated the cells in r²SCAN+rVV10 at one k-point, without spin. A cell counts as relaxed if no force is over 0.15 eV/Å. A learned potential proposes how the ions follow a strain or a field, and directions in which it slides are pinned. That can leave one cell's modulus a fifth too high. The moduli are Voigt's averages, an upper bound. Neighbours are counted within 0.4 Å of the sum of their covalent radii but not across four-membered rings, and their means are over the atoms other than hydrogen. The mean bond length averages each kind of bond's median, and leaves out bonds to hydrogen. The formation energy is from the elements' crystals and molecules, whose runs had their own cutoff and k-meshes, with no correction. The electrons' responses are plain r²SCAN's. The spectrum is of independent electrons on a finer mesh, with the empty bands raised by HSE06's shift. The index is at 633 nm, from ε∞ in a finite field, with that spectrum's dispersion. A defect's absorption can pull a cell's index below √ε∞.", "check_against_measurements": {"summary": "Against measurements on deposited films, at their measured densities, this method's mean error, and its root-mean-square error in a change, were: Young's modulus 15% high and 31% (9 cases, and 4 with no value); index 31% high and 76% (10 cases, and 7 with no value); dielectric constant κ 4% low and 23% (13 cases, and 1 with no value). Over amorphous materials of all sorts, they were 1% high and 2% for 50 bond lengths, and 1% high and 13% for 53 coordination numbers. The index did no better than predicting no change. No formation energy or thermal conductivity was compared.", "properties": {"Young's modulus": {"bar": "missed, with an error in a change of 31%, against a bar of 22% and 143% for predicting no change", "least_change_taken_as_resolved": "37%"}, "dielectric constant κ": {"bar": "missed, with an error in a change of 23%, against a bar of 15% and 40% for predicting no change", "least_change_taken_as_resolved": "27%"}, "mean bond length": {"bar": "missed, with an error in a change of 2.7% among films, against a bar of 2% and 22% for predicting no change", "least_change_taken_as_resolved": "4%"}, "mean coordination number": {"bar": "missed, with an error in a change of 13% (15% among films), against a bar of 10% and 69% for predicting no change", "least_change_taken_as_resolved": "17%"}}, "failed": {"refractive index": "an error in a change of 76%, against a bar of 3.5% and 18% for predicting no change"}}, "atoms_in_the_cell": {"C": 30, "H": 37, "N": 15, "Si": 44}, "density_g_per_cm3": 2.51, "youngs_modulus_gpa": 181.731, "mean_coordination": 3.82, "mean_bond_length_angstrom": 1.851, "formation_energy_ev_per_atom": -0.237, "pressure_gpa": 0.958, "static_dielectric_constant": 7.858, "refractive_index": 2.274, "bulk_modulus_gpa": 108.076, "shear_modulus_gpa": 74.496, "electronic_dielectric_constant": 4.922, "hse06_gap_between_levels_at_gamma_ev": 3.011, "failures": [], "structure_from_the_learned_potential": {"cubic_cell_side_angstrom": 10.684, "positions_angstrom": {"C": [[7.558, 0.409, 5.521], [7.251, 2.05, 10.538], [3.79, 8.113, 10.365], [3.415, 7.934, 4.879], [9.55, 4.062, 10.162], [6.669, 4.881, 9.907], [3.564, 4.862, 5.002], [5.175, 10.614, 10.673], [4.835, 3.882, 7.706], [9.952, 1.246, 0.511], [7.779, 2.906, 7.679], [0.921, 7.431, 6.587], [10.594, 2.065, 8.153], [3.794, 6.682, 7.656], [6.215, 1.24, 2.635], [9.724, 2.524, 5.323], [1.862, 4.557, 7.332], [2.641, 10.678, 3.995], [5.05, 9.048, 2.614], [2.347, 0.207, 9.922], [8.39, 10.678, 8.527], [7.982, 8.324, 3.52], [7.705, 2.069, 2.749], [6.79, 8.098, 9.213], [8.599, 8.083, 6.455], [9.696, 5.073, 7.161], [5.966, 4.418, 2.0], [6.243, 3.465, 5.023], [7.785, 9.887, 1.03], [0.763, 5.65, 1.06]], "H": [[0.033, 0.473, 0.663], [1.708, 4.522, 8.416], [9.456, 8.319, 8.969], [4.688, 9.48, 8.206], [1.325, 2.913, 10.366], [2.417, 0.179, 6.738], [1.318, 7.319, 3.169], [2.425, 7.954, 4.395], [0.142, 2.453, 5.314], [3.135, 1.8, 8.127], [2.618, 0.122, 8.867], [4.153, 2.777, 3.348], [8.898, 7.579, 0.201], [1.683, 10.162, 3.892], [10.155, 8.852, 1.922], [0.349, 10.063, 8.621], [4.801, 7.071, 7.474], [2.86, 9.166, 7.285], [1.661, 3.553, 6.965], [1.003, 8.512, 9.915], [3.235, 1.418, 1.533], [10.428, 8.646, 4.472], [6.131, 8.604, 5.539], [1.881, 6.441, 9.462], [0.466, 6.569, 0.547], [1.695, 9.324, 2.251], [0.949, 2.137, 7.816], [2.75, 0.666, 3.144], [8.516, 6.328, 9.072], [10.287, 6.774, 3.373], [1.372, 0.674, 9.939], [0.046, 6.55, 9.289], [3.25, 3.927, 1.826], [4.979, 10.256, 5.104], [1.944, 3.106, 3.629], [1.394, 5.096, 0.36], [1.47, 1.949, 5.536]], "N": [[3.956, 5.225, 10.405], [9.692, 0.31, 3.342], [4.542, 2.497, 10.204], [3.608, 6.45, 2.289], [6.519, 7.186, 1.229], [3.988, 1.947, 5.765], [2.272, 8.926, 1.531], [10.032, 3.433, 2.581], [8.594, 5.694, 1.756], [0.438, 4.878, 4.865], [8.377, 5.359, 4.446], [10.325, 10.415, 6.199], [5.692, 1.123, 8.0], [5.867, 6.428, 3.937], [6.928, 5.71, 7.068]], "Si": [[8.266, 8.806, 8.237], [7.502, 9.052, 5.27], [9.381, 0.688, 5.049], [9.423, 1.752, 2.294], [7.319, 1.05, 7.377], [4.205, 4.971, 1.432], [6.032, 10.384, 1.639], [3.572, 5.015, 6.909], [5.786, 1.353, 9.72], [7.567, 8.203, 0.249], [10.625, 2.548, 9.975], [4.428, 3.223, 4.707], [6.543, 2.682, 1.535], [0.619, 5.662, 6.452], [3.799, 8.139, 1.549], [10.157, 0.269, 7.864], [4.916, 4.083, 9.564], [9.775, 4.01, 4.23], [5.117, 9.081, 9.541], [8.856, 6.644, 3.239], [9.831, 5.453, 8.95], [7.853, 3.459, 9.541], [6.485, 3.992, 6.857], [4.158, 6.409, 4.169], [2.669, 7.854, 6.662], [4.101, 9.531, 4.188], [3.331, 6.59, 9.48], [9.891, 4.643, 1.284], [6.341, 7.766, 2.876], [8.374, 0.527, 10.464], [6.627, 4.839, 3.829], [8.412, 6.148, 6.286], [10.394, 8.614, 5.961], [1.93, 4.521, 4.087], [8.991, 9.577, 2.493], [7.008, 5.547, 1.0], [6.829, 1.734, 4.319], [6.921, 6.283, 8.726], [4.372, 2.113, 7.425], [1.802, 6.103, 2.509], [2.566, 0.989, 5.533], [3.663, 1.086, 0.17], [9.484, 3.167, 7.061], [2.198, 9.137, 10.51]]}}, "structure_relaxed_by_dft": {"cubic_cell_side_angstrom": 10.684, "positions_angstrom": {"C": [[7.574, 0.468, 5.562], [7.266, 2.073, 10.546], [3.786, 8.095, 10.353], [3.421, 7.907, 4.848], [9.604, 4.014, 10.074], [6.63, 4.87, 9.845], [3.526, 4.843, 4.966], [5.195, 10.61, 10.67], [4.856, 3.898, 7.653], [10.004, 1.223, 0.485], [7.788, 2.96, 7.642], [0.935, 7.469, 6.583], [10.631, 2.106, 8.097], [3.8, 6.679, 7.629], [6.253, 1.219, 2.64], [9.737, 2.552, 5.295], [1.851, 4.567, 7.278], [2.61, 10.654, 3.997], [5.05, 9.01, 2.605], [2.385, 0.183, 9.884], [8.397, 0.112, 8.586], [7.905, 8.398, 3.723], [7.738, 2.044, 2.726], [6.81, 8.118, 9.292], [8.612, 8.313, 6.719], [9.704, 5.153, 7.183], [5.888, 4.385, 1.95], [6.205, 3.46, 4.988], [7.803, 9.878, 1.078], [0.773, 5.616, 1.021]], "H": [[0.05, 0.412, 0.618], [1.66, 4.525, 8.359], [9.439, 8.493, 9.23], [4.705, 9.465, 8.206], [1.388, 2.89, 10.329], [2.42, 0.144, 6.751], [1.232, 7.271, 3.156], [2.437, 7.89, 4.347], [0.155, 2.502, 5.28], [3.143, 1.84, 8.124], [2.7, 0.065, 8.84], [4.118, 2.734, 3.326], [8.951, 7.578, 0.292], [1.657, 10.12, 3.906], [10.116, 8.762, 2.067], [0.329, 10.094, 8.625], [4.814, 7.059, 7.445], [2.933, 9.184, 7.246], [1.657, 3.572, 6.871], [1.0, 8.525, 9.872], [3.236, 1.399, 1.521], [10.266, 8.629, 4.566], [6.105, 8.699, 5.847], [1.866, 6.442, 9.415], [0.468, 6.538, 0.517], [1.661, 9.236, 2.24], [0.984, 2.137, 7.743], [2.687, 0.662, 3.153], [8.529, 6.357, 9.18], [10.094, 6.83, 3.339], [1.412, 0.656, 9.85], [0.076, 6.553, 9.312], [3.156, 3.911, 1.78], [4.991, 10.229, 5.071], [1.922, 3.063, 3.686], [1.425, 5.058, 0.34], [1.433, 1.914, 5.571]], "N": [[3.927, 5.203, 10.364], [9.689, 0.31, 3.36], [4.547, 2.494, 10.173], [3.574, 6.418, 2.282], [6.524, 7.166, 1.274], [3.959, 1.93, 5.752], [2.271, 8.89, 1.518], [10.123, 3.363, 2.502], [8.552, 5.519, 1.451], [0.374, 4.886, 4.821], [8.312, 5.023, 4.046], [10.364, 10.481, 6.204], [5.697, 1.135, 7.998], [5.875, 6.362, 3.935], [6.986, 5.806, 7.058]], "Si": [[8.282, 8.946, 8.411], [7.455, 9.164, 5.45], [9.405, 0.729, 5.054], [9.482, 1.733, 2.266], [7.333, 1.126, 7.387], [4.158, 4.927, 1.395], [6.042, 10.356, 1.644], [3.571, 5.009, 6.873], [5.809, 1.359, 9.724], [7.606, 8.163, 0.333], [10.678, 2.534, 9.927], [4.402, 3.204, 4.685], [6.555, 2.687, 1.541], [0.598, 5.69, 6.405], [3.81, 8.099, 1.538], [10.163, 0.334, 7.864], [4.917, 4.088, 9.512], [9.713, 3.978, 4.11], [5.136, 9.069, 9.556], [8.866, 6.73, 4.119], [9.842, 5.47, 8.967], [7.868, 3.475, 9.51], [6.524, 4.079, 6.795], [4.172, 6.374, 4.146], [2.695, 7.866, 6.636], [4.092, 9.511, 4.153], [3.322, 6.575, 9.451], [9.873, 4.598, 1.198], [6.371, 7.723, 2.925], [8.392, 0.552, 10.506], [6.645, 4.762, 3.708], [8.519, 6.447, 6.401], [10.374, 8.684, 6.059], [1.878, 4.494, 4.076], [8.964, 9.537, 2.599], [7.003, 5.501, 0.951], [6.847, 1.766, 4.318], [6.94, 6.305, 8.729], [4.385, 2.126, 7.403], [1.754, 6.074, 2.485], [2.538, 0.966, 5.545], [3.674, 1.087, 0.147], [9.498, 3.247, 7.02], [2.202, 9.121, 10.498]]}}, "run_times": ["melt and quenches on learned NEPs in LAMMPS, and an anneal on PET-MAD-S 1.6, 6 runs (122 to 128 atoms): 5,807 to 8,301 s each on 4 vCPUs (AMD EPYC).", "r²SCAN+rVV10 relaxation in VASP, 6 runs (122 to 128 atoms): 295 to 1,820 s each on 16 vCPUs (AMD EPYC, Intel Xeon).", "r²SCAN response to a field in VASP, 4 runs (123 to 128 atoms): 472 to 1,606 s each on 16 vCPUs (AMD EPYC, Intel Xeon).", "r²SCAN+rVV10 force constants in VASP, 4 runs (123 to 128 atoms): 575 to 858 s each on 16 vCPUs (AMD EPYC, Intel Xeon).", "r²SCAN+rVV10 elastic constants in VASP, 6 runs (122 to 128 atoms): 508 to 1,572 s each on 16 vCPUs (AMD EPYC, Intel Xeon).", "HSE06 levels in VASP, 4 runs (123 to 128 atoms): 90 to 171 s each on 16 vCPUs (AMD EPYC, Intel Xeon).", "r²SCAN optical spectrum in VASP, 4 runs (123 to 128 atoms): 294 to 446 s each on 16 vCPUs (AMD EPYC, Intel Xeon)."]}